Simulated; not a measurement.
{"formula": "RhSiTe3", "space_group": "R-3", "property": "lattice thermal conductivity", "of": {"temperature_K": 300}, "method": {"name": "the phonons' Boltzmann equation with three-phonon, four-phonon and isotope scattering, and wave-like tunnelling between branches, on forces from r²SCAN+rVV10", "program": "The DFT code, phono3py 4.13 and FourPhonon 1.3, with our own scripts for the force constants", "known_error": "In our test of r²SCAN+rVV10 near 300 K on 14 crystals of layers or chains, and none of molecules, it was typically a factor of 1.4 from the measured value, and mostly too high."}, "notes": ["The conductivity is a mean over directions, for the perfect lattice as it is at 0 K, whether or not that survives to this temperature.", "The force constants were fitted to the forces in 142 randomly displaced supercells, with Born charges found by perturbation theory with r²SCAN.", "Across weak bonds the value is the least sure: in three layered crystals, other random supercells moved it by 11 to 24%, and the ratio of the best direction to the worst by up to 37%.", "The strongest bonds set the cubic forces' share, which says little of a loosely held atom.", "The carriers' medians are weighted by the heat that each mode carries, and that of the free path needn't be the product of the other two. These medians follow whichever modes still carry the heat, so more scattering can raise them.", "The carriers' speed along a direction is only its part that way, and the figures that name no direction are of the mean.", "Branches are counted from the lowest at each wavevector.", "The phonons' mesh has 1,089 wavevectors, and a listed mode's share of the heat is that of all its equivalent wavevectors together. The modes nearest Γ also stand for the longer waves that the mesh misses, so their shares, and those of the lowest frequencies, depend on the mesh.", "The grains' walls are taken to scatter every phonon. The values by axis within one grain include tunnelling.", "The crystal is taken as perfectly ordered, and any mixing of its elements on one kind of site, as in a solid solution, would usually lower the conductivity, and greatly if their masses differ widely.", "Wavevectors q are in the reciprocal axes of the conventional cell.", "The values leave out spin–orbit coupling.", "The remaining notes are on the crystal's structure and ground state.", "Without spin–orbit coupling, a narrow gap in r²SCAN+rVV10 of a compound of Sb, Te, Hg or Tl can be too wide as well as too narrow.", "With spin–orbit coupling a gap in r²SCAN+rVV10 is usually too narrow, so it needn't be nearer the real one than the gap without."], "values": {"conductivity_W_per_m_K": 15, "conductivity_by_axis_W_per_m_K": {"a": 22, "b": 22, "c": 1.5}, "isotopically_pure_conductivity_W_per_m_K": 15, "conductivity_in_100_nm_grains_W_per_m_K": 6.1, "conductivity_by_axis_within_one_100_nm_grain_W_per_m_K": {"a": 8.8, "b": 8.8, "c": 0.62}, "frequency_below_which_heat_is_carried_in_100_nm_grains_cm-1": {"50%": 54, "90%": 93}, "percent_of_heat_by_the_lowest_three_branches_in_100_nm_grains": 69, "lattice_thermal_diffusivity_mm2_per_s": 10, "isochoric_heat_capacity_MJ_per_m3_K": 1.46, "heat_carriers": {"median_free_path_nm": 150, "median_speed_km_per_s": 2.4, "median_lifetime_ps": 56, "percent_of_heat_capacity_that_carries_half_the_heat": 1.7}, "heat_carriers_along_the_best_direction": {"median_speed_km_per_s": 2.1, "median_lifetime_ps": 54, "percent_of_heat_capacity_that_carries_half_the_heat": 1.0}, "heat_carriers_along_the_worst_direction": {"median_speed_km_per_s": 1.0, "median_lifetime_ps": 110, "percent_of_heat_capacity_that_carries_half_the_heat": 0.13}, "frequency_below_which_heat_is_carried_cm-1": {"50%": 41, "90%": 80}, "percent_of_heat_by_frequency_cm-1": {"0 to 20": 9, "20 to 30": 24, "30 to 40": 15, "40 to 50": 18, "50 to 60": 11, "60 to 70": 5, "70 to 80": 7, "80 to 90": 4, "90 to 100": 3, "over 100": 3}, "percent_of_heat_by_branch": {"1": 17, "2": 29, "3": 37, "4": 6, "5": 1, "6": 3, "7 to 30": 7}, "modes_that_carry_the_most_heat": [{"branch": 3, "at": "q = (1/11, 0, 0)", "equivalent_wavevectors": 6, "frequency_cm-1": 23, "speed_km_per_s": 4.3, "lifetime_ps": 280, "percent_of_heat": 5.7}, {"branch": 3, "at": "q = (1/11, 0, 1/3)", "equivalent_wavevectors": 6, "frequency_cm-1": 24, "speed_km_per_s": 4.0, "lifetime_ps": 180, "percent_of_heat": 3.1}, {"branch": 3, "at": "q = (0, 1/11, 1/3)", "equivalent_wavevectors": 6, "frequency_cm-1": 24, "speed_km_per_s": 4.0, "lifetime_ps": 160, "percent_of_heat": 2.7}, {"branch": 3, "at": "q = (1/11, 1/11, 0)", "equivalent_wavevectors": 6, "frequency_cm-1": 39, "speed_km_per_s": 4.2, "lifetime_ps": 140, "percent_of_heat": 2.1}, {"branch": 3, "at": "q = (2/11, −1/11, 1/3)", "equivalent_wavevectors": 6, "frequency_cm-1": 38, "speed_km_per_s": 4.0, "lifetime_ps": 140, "percent_of_heat": 1.9}, {"branch": 2, "at": "q = (1/11, 0, 0)", "equivalent_wavevectors": 6, "frequency_cm-1": 14, "speed_km_per_s": 2.7, "lifetime_ps": 220, "percent_of_heat": 1.7}, {"branch": 3, "at": "q = (1/11, 1/11, 1/3)", "equivalent_wavevectors": 6, "frequency_cm-1": 41, "speed_km_per_s": 4.0, "lifetime_ps": 95, "percent_of_heat": 1.3}, {"branch": 2, "at": "q = (0, 1/11, 1/3)", "equivalent_wavevectors": 6, "frequency_cm-1": 15, "speed_km_per_s": 2.6, "lifetime_ps": 160, "percent_of_heat": 1.1}], "heat_capacity_weighted_anharmonic_linewidth_percent_of_frequency": 0.51, "cubic_forces_at_classical_thermal_displacements_percent_of_harmonic": 16, "four_phonon_percent_of_heat_carrying_phonons_scattering": 4, "tunnelling_percent_of_conductivity": 0}, "structure": {"cell": {"a": 6.754, "c": 20.093}, "sites": [["Rh", "6c", 0, 0, 0.1654], ["Si", "6c", 0, 0, 0.4435], ["Te", "18f", 0.0039, 0.3718, 0.4196]], "relaxed_in": "r²SCAN+rVV10", "starting_structure": "a calculated one from the Alexandria database"}, "ground_state": {"method": "r²SCAN+rVV10", "program": "dft", "energy_above_hull_meV_per_atom": 31, "magnetic_order": "none"}, "notes_on_the_results": {"notes": ["The conductivity would be 5% higher without four-phonon scattering, and 10% lower in the relaxation-time approximation.", "Our own correction for the longest sound waves, which phono3py's mesh samples poorly, gives 8% of the conductivity.", "By the fitted force constants, the lowest optical mode at Γ is 87 cm⁻¹, with 73% of its kinetic energy on Te and 27% on Rh; and the lowest mode of the waves that double the cell, at q = (0, 0, 3/2), is 19 cm⁻¹, moving the atoms mostly perpendicular to c, with 74% of its kinetic energy on Te and 21% on Rh. Under 40 cm⁻¹ the fit can be off by tens of cm⁻¹, and can hide a weak instability. A mode can be low because its atoms are heavy, so these shares needn't show which atom is held most loosely.", "A separate calculation of its harmonic spectrum, by frozen waves, found no imaginary mode at its own wavevectors."]}, "run_times": {"this_property": ["Drawing of randomly displaced supercells: 1 s on 4 vCPUs (AMD EPYC).", "r²SCAN+rVV10 single point, 146 runs: from 7 s (40 atoms, 9 k-points) to 49 s (40 atoms, 12 k-points) on 16 vCPUs, summing to 47 min.", "r²SCAN DFPT permittivity and Born charges with their ground state (10 atoms, 98 k-points, further k-points of its own for the field's response): 52 s on 16 vCPUs (Intel Xeon).", "phono3py and FourPhonon, phonon Boltzmann transport with three-phonon scattering and randomly sampled four-phonon processes, after a fit of force constants to given forces (10 atoms, 1,089 three-phonon q-points): 3.9 min on 16 vCPUs (AMD EPYC).", "Together these used 14 vCPU-hours."]}}